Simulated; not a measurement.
{"formula": "AgI", "space_group": "P6_3mc", "property": "the elastic constants, and the bulk, shear and Young's moduli", "method": {"name": "small strains, starting from the crystal as relaxed in r²SCAN+D4", "program": "our DFT code", "run_in": "r²SCAN+D4", "as_run": ["Our DFT code strained the relaxed crystal, in r²SCAN+D4."], "in_general": "The cell is strained slightly along each independent direction, its atoms are relaxed, and the elastic constants are read from the stresses, in the ground state's own method and magnetic order. The moduli are Hill's means for a dense polycrystal at 0 K. They say how a perfect crystal gives at first, and nothing of when it yields or breaks. Our DFT code, VASP or ABINIT gives the forces and stresses, and our own scripts fit the constants to them. Outside our DFT code they also relax the atoms, and they correct VASP's stress for its cutoff."}, "notes": ["Our DFT code strained the relaxed crystal, in r²SCAN+D4."], "structure": {"cell": {"a": 4.622, "c": 7.56}, "sites": [["Ag", "2b", "1/3", "2/3", 0], ["I", "2b", "1/3", "2/3", 0.3745]], "relaxed_in": "r²SCAN+D4", "starting_structure": "a measured one from the Crystallography Open Database"}, "values": {"bulk_modulus_in_GPa": 31, "shear_modulus_in_GPa": 4, "Young's_modulus_in_GPa": 13}, "notes_on_the_results": {"notes": ["Elastic constants in GPa (atoms relaxed under strains of about 1%, x along a and y in the plane of a and b): C₁₁ = 36.7, C₁₂ = 28.5, C₁₃ = 26.2, C₃₃ = 41.8, C₄₄ = 3.8.", "A polycrystal, by Hill's mean: bulk modulus 30.8 GPa, shear modulus 4.5 GPa, Young's modulus 12.8 GPa, Poisson's ratio 0.43.", "A scan of these strained cells with the program dftd4 found no sharp step in D4."]}, "run_times": {"this_calculation": ["Our DFT code, r²SCAN+D4 relaxation in a fixed cell for the elastic constants, 5 runs (4 atoms, 196 k-points): from 5 s (1 step) to 29 s (3 steps) on 4 vCPUs (AMD EPYC), summing to 88 s.", "dftd4, D4 dispersion coefficients under strain (4 atoms): 1 s on 4 vCPUs (AMD EPYC).", "Together these used 5.9 vCPU-minutes."]}}